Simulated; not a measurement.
{"formula": "LiPaBr4", "space_group": "C2/m", "property": "effective masses", "method": {"name": "r²SCAN+rVV10 without spin–orbit coupling or phonons, as the bare bands' conductivity masses, averaged over each edge's carriers at 300 K", "program": "The DFT code and BoltzTraP2 26.3.1", "known_error": "We have no test on magnets or on bands as narrow as its holes', whose masses depend strongly on the functional, and whose real carriers often hop as small polarons."}, "notes": ["The layers lie in the bc plane.", "A carrier's mass is the harmonic mean over directions.", "The distance to the next band is the least at one k-point, among the states within 0.1 eV of the edge.", "A density-of-states mass is that of one band with both spins which would hold as many carriers.", "The moments are held in their order, which a real crystal may have lost at 300 K. Another order, even of nearly the same energy, can halve or double a heavy mass.", "Values are capped at 50 mₑ. A heavier mass is only rough, and the interpolation's noise can make it far too light.", "In reality an actinide's 5f bands are much changed by spin–orbit coupling and by correlation, which are left out, so the figures for any edge that is made of them are only a rough guide.", "Coordinates of k are in the reciprocal axes of the conventional cell.", "The remaining notes are on the crystal's structure and ground state.", "Few compounds of Pa have been made, so a missing competing phase is likelier than usual.", "A partly filled 5f shell has several states in r²SCAN, and a calculation can end in one that is up to 0.1 eV per atom above the lowest, with another gap and another ranking of the magnetic orders.", "r²SCAN puts the filled 5f levels of protactinium too high and the empty ones too low, so the real gap may be much wider than r²SCAN's, as it was by 1.5 to 2 eV in our tests of three dioxides.", "With spin–orbit coupling a gap in r²SCAN+rVV10 is usually too narrow, so it needn't be nearer the real one than the gap without.", "r²SCAN+rVV10 can choose the wrong magnetic order, or give one to a crystal that really has none."], "caution": "The crystal's structure or ground state is in some doubt; see the notes after the results.", "values": {"electron_mass_mₑ": 1.7, "electron_masses_by_direction_mₑ": {"along c": 0.95, "along b": 1.5, "normal to the bc plane": "over 50"}, "electron_mass_within_layers_mₑ": 1.2, "electron_density_of_states_mass_mₑ": 2.1, "effective_density_of_conduction_states_at_300_K_per_cm3": 7.8e+19, "conduction_bottom_at": "zone-boundary point k = (0.5, 0.5, −0.5)", "distance_to_the_next_conduction_band_of_its_spin_eV": 0.22, "distance_to_the_conduction_bottom_of_the_other_spin_eV": 0.26, "hole_mass_mₑ": 4.0, "hole_masses_by_direction_mₑ": {"along b": 1.4, "at 14° from a": "over 50", "at 14° from the normal to the ab plane": "over 50"}, "hole_mass_within_layers_mₑ": 2.7, "hole_density_of_states_mass_mₑ": 11, "effective_density_of_valence_states_at_300_K_per_cm3": 8.8e+20, "valence_top_at": "zone-boundary point k = (0.5, 0.5, 0)", "distance_to_the_next_valence_band_of_its_spin_eV": 0.0, "distance_to_the_valence_top_of_the_other_spin_eV": "over 3"}, "structure": {"cell": {"a": 14.549, "b": 3.834, "c": 7.13, "beta": 116.54}, "sites": [["Li", "2a", 0, 0, 0], ["Pa", "2d", 0, 0.5, 0.5], ["Br", "4i", 0.1348, 0, 0.8089], ["Br", "4i", 0.3828, 0, 0.7302]], "relaxed_in": "r²SCAN+rVV10", "starting_structure": "a calculated one from the Alexandria database"}, "ground_state": {"method": "r²SCAN+rVV10", "program": "dft", "energy_above_hull_meV_per_atom": 62, "magnetic_order": "ferromagnetic", "kind_of_order_is_decided_in_this_method": false}, "notes_on_the_results": {"notes": ["Electrons, whose edge lies at the zone-boundary point k = (0.5, 0.5, −0.5): 0.95 mₑ along c, 1.49 along b and 120 normal to the bc plane, with a harmonic mean of 1.73. Within the layers the mass runs from 0.95 mₑ along c to 1.49 along b, with a harmonic mean of 1.16. Their density-of-states mass, that of one band with both spins which would hold as many carriers as all their valleys do, is 2.12 mₑ. At the edge's own wavevector, the next band of its spin lies 0.35 eV higher. Among the states within 0.1 eV of the edge, that vertical distance falls to about 0.22 eV. The other spin's edge lies about 0.26 eV higher.", "The valence band comes within 0.02 eV of its top at the zone-boundary point k = (0.5, 0.5, −0.5) too.", "Holes, whose edge lies at the zone-boundary point k = (0.5, 0.5, 0): 1.35 mₑ along b, 540 at 14° from a and 1400 at 14° from the normal to the ab plane, with a harmonic mean of 4.05. Within the layers the mass runs from 1.35 mₑ along b to 850 along c, with a harmonic mean of 2.70, or 2.63 with the heavier counted as 50. Their band comes within 0.02 eV of that edge at the zone-boundary point k = (0.5, 0.5, −0.5), where the gap counts as direct. Their density-of-states mass, that of one band with both spins which would hold as many carriers as all their valleys do, is 10.7 mₑ. At the edge's own wavevector, the next band of its spin lies 0.01 eV lower. Among the states within 0.1 eV of the edge, that vertical distance falls to zero. The other spin's edge lies about 3.18 eV lower.", "The remaining notes are on the crystal's structure and ground state.", "The ground state's moments on protactinium are the spins alone, without the orbital moments that spin–orbit coupling brings. The real moments on protactinium, and their order, may be quite different, or they may vanish.", "The magnetic order is undecided, since the lowest states are too close to rank with confidence.", "The gap depends on the order: in r²SCAN+rVV10 and on the same k-points, another state, with opposed spins and no net moment, has a gap that is 0.15 eV wider."]}, "run_times": {"this_property": ["r²SCAN+rVV10 single point with band energies, 6 runs (6 atoms, 270 k-points, spin-polarised): from 7 s (bands at 242 k-points) to 18 s (bands at 85 k-points) on 16 vCPUs, summing to 68 s.", "BoltzTraP2, band interpolation and Boltzmann transport (6 atoms, 7 bands, 580 irreducible k-points): 8 s on 4 vCPUs (Intel Xeon).", "Together these used 19 vCPU-minutes."]}}